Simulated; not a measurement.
{"formula": "Bi2O3", "space_group": "P2_1/c", "property": "an insulator's quasiparticle gap, as photoemission measures it", "method": {"name": "G₀W₀, starting from the crystal as relaxed in r²SCAN", "program": "dft", "settings": {"start": "PBE"}, "as_run": ["G₀W₀ from PBE, by the DFT code, on the structure that r²SCAN relaxed in the DFT code, with the screening's full dependence on frequency and without spin–orbit coupling or phonons."], "by_quantity": ["band gap, least direct gap: G₀W₀ from PBE"], "in_general": "One step of many-body perturbation theory corrects a starting functional's band edges for screened exchange and correlation. Excitons, phonons and spin–orbit coupling, which usually lower absorption edges, are left out. Started from r²SCAN it averaged 0.1 eV above 24 simple solids' measured gaps, and started from HSE06 0.3, scattering by 0.2. From r²SCAN, shallow filled d levels left gaps too narrow, by 1.4 eV in CuCl and 0.5 in ZnO, probably partly because our basis is incomplete. The DFT code calculates the quasiparticle levels. Our own scripts extrapolate them in plane waves and k-points, interpolate the corrections onto the crystal's denser bands, and for heavy atoms may estimate spin–orbit coupling from its effect in r²SCAN.", "caveats": ["One step of GW depends on its start. From PBE it usually leaves gaps too narrow, most with shallow filled d levels, or where it more than doubles PBE's gap."]}, "notes": ["G₀W₀ from PBE, by the DFT code, on the structure that r²SCAN relaxed in the DFT code, with the screening's full dependence on frequency and without spin–orbit coupling or phonons."], "caution": "Some of these results are doubtful; see the notes after them.", "values": {"band_gap_by_G₀W₀_from_PBE_in_eV": 3.37, "least_direct_gap_by_G₀W₀_from_PBE_in_eV": 3.54, "excess_of_the_least_direct_gap_over_the_band_gap_by_G₀W₀_from_PBE_in_eV": 0.17}, "structure": {"cell": {"a": 5.87, "b": 8.222, "c": 7.514, "beta": 112.94}, "sites": [["Bi", "4e", 0.0239, 0.1821, 0.3623], ["Bi", "4e", 0.4589, 0.5419, 0.723], ["O", "4e", 0.232, 0.5288, 0.9911], ["O", "4e", 0.2652, 0.5478, 0.3731], ["O", "4e", 0.277, 0.1963, 0.2084]], "relaxed_in": "r²SCAN", "starting_structure": "a measured one from the Crystallography Open Database"}, "notes_on_the_results": {"notes": ["Band gap by G₀W₀: 3.37 eV, indirect, from a point near k = (0.14, 0, −0.52) to Γ. The least direct gap is 3.54 eV, at a point near k = (0.26, 0, 0.28). Here k is in the reciprocal axes of the conventional cell.", "In PBE, G₀W₀'s two edge states lie 2.38 eV apart. With bare exact exchange in place of PBE's exchange and correlation they would lie 9.6 eV apart, so screening takes back 6.2 eV. The quasiparticles' weights Z are 0.75 at the top and 0.80 at the bottom.", "Convergence: 20 k-points, with the screening and the empty bands cut off at 100 eV, give an unconverged 3.04 eV. Extrapolating the mesh, from 8 and 20 points, changes that by −0.02 eV. Extrapolating the basis, by runs with harder PAW files and cutoffs of up to 260 eV on a coarser mesh, and by a remainder that is fitted to higher cutoffs in small cells, changes it by +0.36 eV. An edge lies between the mesh's points, where the correction is interpolated. The numerical error is about ±0.08 eV, mostly from the basis.", "Spin–orbit coupling narrows r²SCAN's gap by 0.28 eV."], "on_the_method": {"caveats": ["An edge lies between the mesh's points, where the correction is interpolated. The numerical error is about ±0.08 eV, mostly from the basis."], "uncertainty_of_the_calculation": {"band gap": "0.08 eV"}}}, "run_times": {"this_calculation": ["G₀W₀@PBE quasiparticle energies with their ground state, 4 runs (20 atoms): from 46 s (2 k-points, 854 bands, 100 eV screening cutoff) to 20 min (2 k-points, 1,735 bands, 165 eV screening cutoff) on 4 vCPUs (AMD EPYC), summing to 28 min.", "G₀W₀@PBE quasiparticle energies with their ground state, 2 runs (20 atoms): 5.8 min (20 k-points, 854 bands, 100 eV screening cutoff) and 7.4 min (2 k-points, 3,307 bands, 260 eV screening cutoff) on 16 vCPUs (AMD EPYC).", "r²SCAN single point with band energies, 2 runs (20 atoms, 36 k-points): 9 s (bands at 4 k-points) and 10 s (bands at 8 k-points) on 4 vCPUs (AMD EPYC).", "r²SCAN+SOC single point with band energies (20 atoms, 36 k-points, with a search for the band edges over many further k-points): 11 min on 16 vCPUs (AMD EPYC).", "Together these used 8.4 vCPU-hours."]}}